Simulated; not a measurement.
{"series": "A metal's adatom takes a ligand from the terrace and desorbs (the metal and its face: Rh on Rh(111); the atoms of that element that it already has: 1; its other ligands, which are O atoms: 0; the atoms of that element on the cell's terrace: 4)", "what_changes": "the element that it takes", "about": "These values are gathered from the members' own records, and the series may have further members that aren't given here. A pair of members is compared in the methods that have both. The methods disagree on it if two put it in opposite orders, each by more than any stated margin, and it's otherwise too close to tell if one is within that margin. Signs are counted likewise. A percentage is null where the mean size is within the margin. Agreement between methods doesn't show that they're right.", "quantities": [{"quantity": "the barrier to the ligand's uptake, from the lowest earlier minimum, in eV"}, {"quantity": "the reaction energy of the ligand's uptake, to the lowest adsorbed product found, in eV", "methods_and_checks": ["Plane-wave PAW DFT on slabs in the DFT code, with no zero-point terms. A learned potential proposed the structures, r²SCAN+rVV10 converged them, and any other method is a single point on those. This sort of step hasn't been checked against measurements. In a related check of 14 measured bonds of H, O, Cl and I atoms to metals, r²SCAN+rVV10 overbound by a mean 12% (28% in the four with a halogen), where RPBE erred by 5%. The methods' agreement is therefore also counted without them."], "agreement": {"margin": 0.03, "all methods but RPBE": {"on_each_pair's_order": {"agree": 0, "disagree": 0, "too_close_to_tell": 3}}, "all methods": {"on_each_pair's_order": {"agree": 0, "disagree": 2, "too_close_to_tell": 1}}, "rev-vdW-DF2 against r²SCAN+rVV10": {"on_each_pair's_order": {"agree": 0, "disagree": 0, "too_close_to_tell": 3}, "mean_difference": 0.0933, "mean_absolute_difference_as_percent_of_the_mean_size": 16.9}, "RPBE against r²SCAN+rVV10": {"on_each_pair's_order": {"agree": 1, "disagree": 2}, "mean_difference": 0.103, "mean_absolute_difference_as_percent_of_the_mean_size": 23.5}}}, {"quantity": "the desorption energy of the lowest adsorbed product found, in eV", "methods_and_checks": ["Plane-wave PAW DFT on slabs in the DFT code, with no zero-point terms. A learned potential proposed the structures, r²SCAN+rVV10 converged them, and any other method is a single point on those. This sort of step hasn't been checked against measurements. In a related check of 14 measured bonds of H, O, Cl and I atoms to metals, r²SCAN+rVV10 overbound by a mean 12% (28% in the four with a halogen), where RPBE erred by 5%. The methods' agreement is therefore also counted without them."], "agreement": {"margin": 0.03, "all methods but RPBE": {"on_each_pair's_order": {"agree": 3, "disagree": 0}}, "all methods": {"on_each_pair's_order": {"agree": 3, "disagree": 0}}, "rev-vdW-DF2 against r²SCAN+rVV10": {"on_each_pair's_order": {"agree": 3, "disagree": 0}, "mean_difference": -0.187, "mean_absolute_difference_as_percent_of_the_mean_size": 4.4}, "RPBE against r²SCAN+rVV10": {"on_each_pair's_order": {"agree": 3, "disagree": 0}, "mean_difference": -1.79, "mean_absolute_difference_as_percent_of_the_mean_size": 41.7}}}, {"quantity": "the reaction energy, to the product in the gas, in eV", "methods_and_checks": ["Plane-wave PAW DFT on slabs in the DFT code, with no zero-point terms. A learned potential proposed the structures, r²SCAN+rVV10 converged them, and any other method is a single point on those. This sort of step hasn't been checked against measurements. In a related check of 14 measured bonds of H, O, Cl and I atoms to metals, r²SCAN+rVV10 overbound by a mean 12% (28% in the four with a halogen), where RPBE erred by 5%. The methods' agreement is therefore also counted without them."], "agreement": {"margin": 0.03, "all methods but RPBE": {"on_each_pair's_order": {"agree": 3, "disagree": 0}}, "all methods": {"on_each_pair's_order": {"agree": 3, "disagree": 0}}, "rev-vdW-DF2 against r²SCAN+rVV10": {"on_each_pair's_order": {"agree": 3, "disagree": 0}, "mean_difference": -0.0833, "mean_absolute_difference_as_percent_of_the_mean_size": 2.2}, "RPBE against r²SCAN+rVV10": {"on_each_pair's_order": {"agree": 3, "disagree": 0}, "mean_difference": -1.68, "mean_absolute_difference_as_percent_of_the_mean_size": 45.0}}}]}